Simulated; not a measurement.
{"material": "amorphous Al₀.₆Si₀.₄O₀.₆₈N₀.₆₈ on Si", "family": "amorphous insulators on silicon, germanium and other cubic channels", "design": {"channel": "Si", "host": "Al", "guest": "Si", "share": 0.4, "nitrogen": 0.5}, "what": "one periodic stack of amorphous Al₀.₆Si₀.₄O₀.₆₈N₀.₆₈ and Si(001), with two interfaces", "formula": "Al37N49O48Si113", "method": "A stack is periodic, with two abrupt interfaces on Si(001), and has no native oxide, interlayer, hydrogen or fixed charge. The insulator has just enough extra anions to take the electrons of the faces' cut bonds. The insulator was melted and quenched between the faces by the learned potential PET-MAD, with every mass set to 25 u, under restraints that keep the channel whole, its back bonds free of anions, the anions apart and the film unpolarised. Then r²SCAN relaxed it for up to about eight steps at one k-point, with the channel's inner planes held, and lined up the two sides by the potentials at their atoms. The insulator's edges are medians over 6 cells of the glass alone, which PET-MAD quenched and r²SCAN relaxed. They are from PBE0 with 1/ε∞ of exact exchange, in one snapshot of PET-MAD's zero-point and 300 K vibrations. The channel's edges are HSE06's at r²SCAN's lattice, with the valence edge raised as spin–orbit coupling raises r²SCAN's. The code is our DFT code, but for the channel's lattice and spin–orbit shift and the glass's ε∞, which are VASP's.", "check_against_measurements": {"summary": "This method failed its check, against internal photoemission from one group on 12 channels and photoemission from seven groups on silicon. Between channels, a change in the insulator's conduction edge over the channel's valence edge was 0.68 eV off (root mean square), where 0.5 was allowed and predicting no change gives 0.70. A change of insulator was 0.69 eV off for electrons, against 0.64, and 0.87 for holes, against 0.92. Without silica, both were about twice as far off as predicting no change. Against internal photoemission, the conduction edges of insulators other than silica lay 0.5 eV too low on silicon, on average, and 0.5 eV too high on germanium. Barriers for holes were 0.7 eV too high on average, and Al₂O₃'s and HfO₂'s on silicon 0.9 to 2.3 eV too high. Nine of the alloy channels weren't compared, SiGe among them. The channel's gap, which the barrier for electrons subtracts, is unchecked, as are the density, the permittivity and the bonds.", "properties": {}}, "caveats": ["The potential feels no long-range field, and it sets where the ions near the interface end up, and so the interface's dipole. Melting eight pairs again in r²SCAN moved their mean barriers by up to 0.7 eV, and the standard errors leave that out.", "A stack has a gap if r²SCAN gives it over 0.3 eV at its one k-point. The others are averaged in, and the mean is unsound if they are the majority.", "By our own rule, a cell is partly crystallised if its cations' strongest Bragg peak is over half a perfect crystal's. Glassy ones have 0.15 to 0.4 of it, and some lie between.", "The hybrid's gaps of these glasses can miss those of real films by about 2 eV either way. Silica's is 9.9 eV against a measured 8.9 (Afanas'ev and Stesmans, 2000)."], "why_null": "On silicon, melts by this potential put the conduction edges of Al₂O₃, AlN and ZrO₂ 0.9 to 1.7 eV below those from internal photoemission, so such melts' barriers are left null where the cations are mostly Al or mostly Zr.", "against_photoemission": "This very pair wasn't compared. In the check's Al₂O₃ on Si, the insulator's conduction edge over the channel's valence edge is 1.37 eV below the median of 4 series of measurements (whose values span 0.6 eV), and the barrier for holes is 1.87 eV above the median of 6 series of measurements (whose values span 1.0 eV). In the check's AlN on Si, the insulator's conduction edge over the channel's valence edge is 1.70 eV below one group's measured value, and the barrier for holes is 0.53 eV below what follows from that group's gap of the insulator. Nitrogen moves the valence edge, and this design may miss by another amount.", "this_stack": {"electron_barrier_ev": null, "hole_barrier_ev": null, "r2scan_gap_at_one_k_point_ev": 0.444}, "mean_of_all_stacks": {"electron_barrier_ev": null, "hole_barrier_ev": null, "percent_with_a_gap": 60.0}, "partly_crystallised": false, "strongest_bragg_peak_of_the_cations": 0.207, "mean_atom_of_the_channel_faces": {"bonds_to_insulator_anions": 1.938, "bonds_to_insulator_cations": 0.188, "bonds_along_the_face": 0.0, "share_with_under_four_bonds": 0.062}, "largest_force_left_ev_angstrom": 0.097, "quench_ps": 13.8, "structure_from_learned_potential": {"lattice_angstrom": [[10.88, 0.0, 0.0], [0.0, 10.88, 0.0], [0.0, 0.0, 31.541]], "sites_fractional": [["Si", 0.9661, 0.975, 0.418], ["Si", 0.2452, 0.2516, 0.4361], ["Si", 0.0114, 0.5415, 0.4353], ["Si", 0.228, 0.7522, 0.4305], ["Si", 0.5493, 0.0425, 0.4343], ["Si", 0.739, 0.267, 0.435], ["Si", 0.4377, 0.4627, 0.4494], ["Si", 0.7673, 0.7846, 0.4296], ["Si", 0.1218, 0.3831, 0.3931], ["Si", 0.3767, 0.1283, 0.3937], ["Si", 0.1267, 0.8809, 0.383], ["Si", 0.3713, 0.622, 0.395], ["Si", 0.6088, 0.3922, 0.3947], ["Si", 0.8735, 0.1472, 0.3896], ["Si", 0.6328, 0.8934, 0.3861], ["Si", 0.8666, 0.6305, 0.3894], ["Si", 0.0052, 0.2594, 0.346], ["Si", 0.2584, 0.0074, 0.3451], ["Si", 0.9968, 0.7477, 0.3444], ["Si", 0.2512, 0.5021, 0.3476], ["Si", 0.5001, 0.2539, 0.3483], ["Si", 0.7583, 0.0107, 0.3437], ["Si", 0.5003, 0.751, 0.349], ["Si", 0.7431, 0.5006, 0.3474], ["Si", 0.125, 0.125, 0.3018], ["Si", 0.375, 0.375, 0.3018], ["Si", 0.125, 0.625, 0.3018], ["Si", 0.375, 0.875, 0.3018], ["Si", 0.625, 0.125, 0.3018], ["Si", 0.875, 0.375, 0.3018], ["Si", 0.625, 0.625, 0.3018], ["Si", 0.875, 0.875, 0.3018], ["Si", 0.0, 0.0, 0.2587], ["Si", 0.25, 0.25, 0.2587], ["Si", 0.0, 0.5, 0.2587], ["Si", 0.25, 0.75, 0.2587], ["Si", 0.5, 0.0, 0.2587], ["Si", 0.75, 0.25, 0.2587], ["Si", 0.5, 0.5, 0.2587], ["Si", 0.75, 0.75, 0.2587], ["Si", 0.125, 0.375, 0.2156], ["Si", 0.375, 0.125, 0.2156], ["Si", 0.125, 0.875, 0.2156], ["Si", 0.375, 0.625, 0.2156], ["Si", 0.625, 0.375, 0.2156], ["Si", 0.875, 0.125, 0.2156], ["Si", 0.625, 0.875, 0.2156], ["Si", 0.875, 0.625, 0.2156], ["Si", 0.0, 0.25, 0.1725], ["Si", 0.25, 0.0, 0.1725], ["Si", 0.0, 0.75, 0.1725], ["Si", 0.25, 0.5, 0.1725], ["Si", 0.5, 0.25, 0.1725], ["Si", 0.75, 0.0, 0.1725], ["Si", 0.5, 0.75, 0.1725], ["Si", 0.75, 0.5, 0.1725], ["Si", 0.125, 0.125, 0.1293], ["Si", 0.375, 0.375, 0.1293], ["Si", 0.125, 0.625, 0.1293], ["Si", 0.375, 0.875, 0.1293], ["Si", 0.625, 0.125, 0.1293], ["Si", 0.875, 0.375, 0.1293], ["Si", 0.625, 0.625, 0.1293], ["Si", 0.875, 0.875, 0.1293], ["Si", 0.9962, 0.0007, 0.0846], ["Si", 0.2554, 0.2473, 0.0845], ["Si", 0.0059, 0.494, 0.0867], ["Si", 0.2487, 0.7536, 0.0856], ["Si", 0.5004, 0.9978, 0.0868], ["Si", 0.7498, 0.248, 0.0833], ["Si", 0.4998, 0.498, 0.0847], ["Si", 0.7593, 0.7469, 0.0873], ["Si", 0.1359, 0.3796, 0.0417], ["Si", 0.3756, 0.1128, 0.0404], ["Si", 0.1121, 0.8661, 0.0418], ["Si", 0.3824, 0.6369, 0.0432], ["Si", 0.6166, 0.3645, 0.0391], ["Si", 0.8779, 0.1267, 0.0377], ["Si", 0.6404, 0.8821, 0.0477], ["Si", 0.8882, 0.6224, 0.0443], ["Si", 0.0266, 0.2412, 0.9968], ["Si", 0.2153, 0.0111, 0.0018], ["Si", 0.0262, 0.7141, 0.9931], ["Si", 0.2515, 0.5241, 0.0001], ["Si", 0.5209, 0.2034, 0.9939], ["Si", 0.7435, 0.0023, 0.9959], ["Si", 0.54, 0.7428, 0.0045], ["Si", 0.7348, 0.5209, 0.0075], ["O", 0.36, 0.5264, 0.7407], ["Al", 0.1398, 0.319, 0.9009], ["N", 0.1231, 0.6112, 0.7528], ["Al", 0.9868, 0.025, 0.7619], ["Al", 0.9223, 0.434, 0.921], ["O", 0.9878, 0.9934, 0.7031], ["N", 0.7835, 0.2498, 0.7312], ["Si", 0.6573, 0.5764, 0.7862], ["Al", 0.0939, 0.5498, 0.8449], ["N", 0.1845, 0.8445, 0.7141], ["Al", 0.0865, 0.1536, 0.5153], ["N", 0.3198, 0.3421, 0.8848], ["Si", 0.1734, 0.625, 0.6519], ["Al", 0.8366, 0.3414, 0.6174], ["Al", 0.8981, 0.8576, 0.915], ["N", 0.5555, 0.51, 0.9087], ["Si", 0.617, 0.8606, 0.502], ["O", 0.3334, 0.4509, 0.9656], ["N", 0.8128, 0.9992, 0.7626], ["N", 0.1223, 0.6352, 0.5988], ["Al", 0.2858, 0.0684, 0.8245], ["Al", 0.3504, 0.4274, 0.6961], ["O", 0.5574, 0.6738, 0.658], ["Si", 0.08, 0.6503, 0.5017], ["N", 0.2319, 0.95, 0.8632], ["O", 0.7388, 0.794, 0.6928], ["O", 0.8111, 0.4807, 0.8849], ["Si", 0.4385, 0.4734, 0.5491], ["Al", 0.8769, 0.748, 0.8008], ["N", 0.7808, 0.9053, 0.9549], ["Si", 0.1039, 0.3656, 0.6581], ["Al", 0.5407, 0.6467, 0.8734], ["O", 0.9113, 0.1935, 0.6174], ["O", 0.5423, 0.9736, 0.4804], ["N", 0.1297, 0.7138, 0.8656], ["N", 0.7377, 0.8867, 0.5347], ["N", 0.6684, 0.7431, 0.4681], ["Si", 0.5022, 0.9651, 0.7516], ["Al", 0.4983, 0.9415, 0.8592], ["Si", 0.2321, 0.8907, 0.7645], ["Al", 0.4747, 0.7584, 0.8055], ["O", 0.1597, 0.1637, 0.4667], ["N", 0.2064, 0.4787, 0.6668], ["Si", 0.655, 0.8428, 0.9275], ["O", 0.0585, 0.2843, 0.6973], ["Al", 0.7493, 0.3995, 0.7496], ["O", 0.0075, 0.7704, 0.532], ["O", 0.6702, 0.1211, 0.8168], ["Si", 0.9053, 0.3913, 0.5112], ["O", 0.9695, 0.0341, 0.5291], ["Si", 0.0949, 0.2645, 0.8112], ["Si", 0.2442, 0.5725, 0.5672], ["Al", 0.3133, 0.1731, 0.6579], ["O", 0.0044, 0.3025, 0.9474], ["Si", 0.6059, 0.8188, 0.6716], ["N", 0.399, 0.6047, 0.5818], ["Al", 0.256, 0.2672, 0.5809], ["N", 0.5607, 0.9055, 0.799], ["Si", 0.7251, 0.1082, 0.7335], ["Al", 0.8409, 0.9036, 0.7128], ["N", 0.973, 0.7329, 0.9426], ["O", 0.2952, 0.829, 0.4676], ["O", 0.504, 0.7732, 0.5222], ["O", 0.4889, 0.3031, 0.8106], ["N", 0.5647, 0.4092, 0.5747], ["Al", 0.4362, 0.4078, 0.9263], ["O", 0.2395, 0.9467, 0.9543], ["N", 0.0703, 0.9113, 0.609], ["O", 0.8882, 0.7336, 0.6027], ["O", 0.7521, 0.0408, 0.6863], ["O", 0.6249, 0.8719, 0.6244], ["O", 0.8064, 0.3409, 0.4753], ["O", 0.6338, 0.6266, 0.9961], ["Si", 0.3655, 0.1969, 0.9011], ["Al", 0.7528, 0.8582, 0.5907], ["O", 0.3036, 0.8818, 0.5611], ["Si", 0.5676, 0.2049, 0.8391], ["Si", 0.0086, 0.5168, 0.7728], ["N", 0.3431, 0.3482, 0.4583], ["N", 0.3469, 0.0115, 0.7658], ["Al", 0.7349, 0.9697, 0.8167], ["N", 0.6429, 0.1135, 0.9773], ["Al", 0.3354, 0.8567, 0.6787], ["N", 0.3149, 0.6979, 0.6574], ["O", 0.9777, 0.4285, 0.6355], ["N", 0.4307, 0.1082, 0.859], ["N", 0.1509, 0.6235, 0.9774], ["O", 0.6452, 0.1549, 0.4478], ["N", 0.6242, 0.9662, 0.8943], ["Al", 0.5939, 0.6389, 0.5049], ["N", 0.4618, 0.2296, 0.9425], ["Si", 0.7004, 0.4943, 0.577], ["O", 0.6897, 0.6136, 0.5488], ["N", 0.1101, 0.9494, 0.7922], ["N", 0.3494, 0.2601, 0.7052], ["O", 0.1207, 0.1246, 0.9894], ["N", 0.0746, 0.4806, 0.8984], ["Al", 0.8885, 0.9025, 0.5097], ["N", 0.223, 0.6478, 0.5218], ["N", 0.8818, 0.8862, 0.4517], ["N", 0.4871, 0.514, 0.4987], ["O", 0.575, 0.0932, 0.74], ["Al", 0.9459, 0.2836, 0.7337], ["N", 0.2885, 0.4171, 0.5588], ["O", 0.2232, 0.1482, 0.9137], ["O", 0.2736, 0.523, 0.8185], ["O", 0.0679, 0.2313, 0.8599], ["O", 0.9119, 0.451, 0.7398], ["Si", 0.2729, 0.6015, 0.7726], ["N", 0.0331, 0.6765, 0.6733], ["Si", 0.5376, 0.3248, 0.6204], ["O", 0.9576, 0.6096, 0.8108], ["O", 0.7236, 0.4503, 0.7999], ["N", 0.9771, 0.5248, 0.4921], ["Al", 0.3347, 0.1857, 0.7536], ["O", 0.7395, 0.6974, 0.781], ["O", 0.5332, 0.8155, 0.959], ["Al", 0.6334, 0.5311, 0.6727], ["Al", 0.3444, 0.3688, 0.827], ["Al", 0.9162, 0.5942, 0.6364], ["Al", 0.3354, 0.7865, 0.5197], ["Si", 0.032, 0.7696, 0.5865], ["Al", 0.2757, 0.7845, 0.8535], ["Al", 0.9777, 0.0604, 0.587], ["O", 0.0015, 0.2884, 0.5239], ["Si", 0.0682, 0.729, 0.7221], ["Si", 0.4292, 0.6098, 0.6345], ["N", 0.269, 0.0063, 0.6517], ["N", 0.533, 0.6071, 0.8141], ["Al", 0.2253, 0.9831, 0.5905], ["O", 0.1864, 0.2626, 0.6327], ["N", 0.1698, 0.1276, 0.5655], ["N", 0.4373, 0.7819, 0.865], ["N", 0.3064, 0.7595, 0.7875], ["O", 0.8234, 0.4093, 0.5592], ["O", 0.7904, 0.4913, 0.9585], ["Al", 0.1102, 0.9472, 0.6684], ["O", 0.9448, 0.7888, 0.7457], ["N", 0.4828, 0.4569, 0.6555], ["O", 0.0321, 0.9639, 0.9035], ["N", 0.6915, 0.7067, 0.9019], ["O", 0.6564, 0.5193, 0.7282], ["Si", 0.1781, 0.9996, 0.911], ["O", 0.4123, 0.2333, 0.6143], ["N", 0.0678, 0.4126, 0.8043], ["N", 0.757, 0.5122, 0.6301], ["N", 0.0991, 0.6718, 0.4485], ["Si", 0.7073, 0.5496, 0.9134], ["Al", 0.7677, 0.1148, 0.6361], ["Al", 0.6146, 0.1218, 0.9201], ["N", 0.2492, 0.2282, 0.8024], ["Al", 0.0561, 0.8903, 0.8474], ["O", 0.0093, 0.1871, 0.7751], ["O", 0.8326, 0.9912, 0.6065], ["N", 0.491, 0.8761, 0.7051], ["Al", 0.0995, 0.642, 0.9205], ["N", 0.6777, 0.2586, 0.6313], ["N", 0.8797, 0.8715, 0.8426], ["O", 0.6308, 0.2425, 0.8833]]}, "structure_after_r2scan": {"lattice_angstrom": [[10.88, 0.0, 0.0], [0.0, 10.88, 0.0], [0.0, 0.0, 31.541]], "sites_fractional": [["Si", 0.9631, 0.9705, 0.4155], ["Si", 0.2446, 0.2458, 0.4334], ["Si", 0.0107, 0.5327, 0.4318], ["Si", 0.2246, 0.747, 0.4278], ["Si", 0.5473, 0.0367, 0.4318], ["Si", 0.7359, 0.2587, 0.4321], ["Si", 0.4392, 0.4559, 0.4451], ["Si", 0.7637, 0.7776, 0.4263], ["Si", 0.1215, 0.3782, 0.3917], ["Si", 0.3765, 0.123, 0.3926], ["Si", 0.1256, 0.8794, 0.3815], ["Si", 0.37, 0.6189, 0.3946], ["Si", 0.6071, 0.3881, 0.3939], ["Si", 0.8741, 0.1456, 0.3884], ["Si", 0.6306, 0.8897, 0.3841], ["Si", 0.8645, 0.6239, 0.3879], ["Si", 0.0047, 0.258, 0.3447], ["Si", 0.2578, 0.0059, 0.344], ["Si", 0.9944, 0.7451, 0.3437], ["Si", 0.25, 0.5003, 0.3467], ["Si", 0.4991, 0.2505, 0.3474], ["Si", 0.7573, 0.0086, 0.343], ["Si", 0.4976, 0.7481, 0.3479], ["Si", 0.7408, 0.4962, 0.3462], ["Si", 0.125, 0.125, 0.3018], ["Si", 0.375, 0.375, 0.3018], ["Si", 0.125, 0.625, 0.3018], ["Si", 0.375, 0.875, 0.3018], ["Si", 0.625, 0.125, 0.3018], ["Si", 0.875, 0.375, 0.3018], ["Si", 0.625, 0.625, 0.3018], ["Si", 0.875, 0.875, 0.3018], ["Si", 0.0, 0.0, 0.2587], ["Si", 0.25, 0.25, 0.2587], ["Si", 0.0, 0.5, 0.2587], ["Si", 0.25, 0.75, 0.2587], ["Si", 0.5, 0.0, 0.2587], ["Si", 0.75, 0.25, 0.2587], ["Si", 0.5, 0.5, 0.2587], ["Si", 0.75, 0.75, 0.2587], ["Si", 0.125, 0.375, 0.2156], ["Si", 0.375, 0.125, 0.2156], ["Si", 0.125, 0.875, 0.2156], ["Si", 0.375, 0.625, 0.2156], ["Si", 0.625, 0.375, 0.2156], ["Si", 0.875, 0.125, 0.2156], ["Si", 0.625, 0.875, 0.2156], ["Si", 0.875, 0.625, 0.2156], ["Si", 0.0, 0.25, 0.1725], ["Si", 0.25, 0.0, 0.1725], ["Si", 0.0, 0.75, 0.1725], ["Si", 0.25, 0.5, 0.1725], ["Si", 0.5, 0.25, 0.1725], ["Si", 0.75, 0.0, 0.1725], ["Si", 0.5, 0.75, 0.1725], ["Si", 0.75, 0.5, 0.1725], ["Si", 0.125, 0.125, 0.1293], ["Si", 0.375, 0.375, 0.1293], ["Si", 0.125, 0.625, 0.1293], ["Si", 0.375, 0.875, 0.1293], ["Si", 0.625, 0.125, 0.1293], ["Si", 0.875, 0.375, 0.1293], ["Si", 0.625, 0.625, 0.1293], ["Si", 0.875, 0.875, 0.1293], ["Si", 0.9964, 1.0, 0.085], ["Si", 0.2548, 0.2457, 0.0847], ["Si", 0.0073, 0.4911, 0.087], ["Si", 0.2516, 0.7502, 0.086], ["Si", 0.4986, 0.9984, 0.0871], ["Si", 0.7479, 0.2482, 0.0833], ["Si", 0.5007, 0.4975, 0.085], ["Si", 0.7583, 0.7477, 0.0872], ["Si", 0.136, 0.3749, 0.0411], ["Si", 0.373, 0.1116, 0.0397], ["Si", 0.1137, 0.8627, 0.0431], ["Si", 0.3823, 0.632, 0.0426], ["Si", 0.6117, 0.3622, 0.0383], ["Si", 0.8741, 0.1239, 0.0382], ["Si", 0.6342, 0.8806, 0.0477], ["Si", 0.886, 0.6172, 0.0451], ["Si", 0.0245, 0.2342, 0.9981], ["Si", 0.2137, 0.0067, 0.002], ["Si", 0.0322, 0.7035, 0.9977], ["Si", 0.255, 0.5151, 0.9998], ["Si", 0.5129, 0.2035, 0.9922], ["Si", 0.7303, 0.0077, 0.9977], ["Si", 0.5378, 0.7396, 0.0044], ["Si", 0.7306, 0.5181, 0.0078], ["O", 0.3581, 0.5308, 0.7329], ["Al", 0.1291, 0.3136, 0.9009], ["N", 0.1175, 0.5999, 0.7492], ["Al", 0.9554, 0.004, 0.7788], ["Al", 0.9131, 0.4277, 0.9244], ["O", 0.9759, 0.9791, 0.6885], ["N", 0.7725, 0.2436, 0.7255], ["Si", 0.6522, 0.5711, 0.7823], ["Al", 0.0418, 0.5445, 0.848], ["N", 0.1801, 0.8339, 0.7105], ["Al", 0.0855, 0.1442, 0.5121], ["N", 0.3109, 0.3334, 0.8819], ["Si", 0.1697, 0.6096, 0.6476], ["Al", 0.8341, 0.33, 0.6134], ["Al", 0.9147, 0.8716, 0.9365], ["N", 0.5525, 0.5025, 0.9055], ["Si", 0.6123, 0.8508, 0.4982], ["O", 0.3302, 0.446, 0.9623], ["N", 0.7976, 0.9954, 0.7534], ["N", 0.1167, 0.6185, 0.5946], ["Al", 0.2556, 0.0514, 0.82], ["Al", 0.3479, 0.4174, 0.6925], ["O", 0.5537, 0.664, 0.6539], ["Si", 0.0777, 0.64, 0.498], ["N", 0.2162, 0.9344, 0.8632], ["O", 0.7365, 0.7889, 0.6877], ["O", 0.8129, 0.4817, 0.8845], ["Si", 0.4365, 0.4611, 0.5446], ["Al", 0.8718, 0.7475, 0.7895], ["N", 0.7686, 0.9072, 0.9568], ["Si", 0.0994, 0.3507, 0.6568], ["Al", 0.5354, 0.6401, 0.8705], ["O", 0.9072, 0.1823, 0.611], ["O", 0.5366, 0.9643, 0.4774], ["N", 0.1101, 0.7033, 0.8645], ["N", 0.7334, 0.8782, 0.5306], ["N", 0.6646, 0.734, 0.4646], ["Si", 0.4926, 0.9551, 0.7468], ["Al", 0.4866, 0.9314, 0.8579], ["Si", 0.2263, 0.8847, 0.7602], ["Al", 0.4641, 0.7497, 0.8025], ["O", 0.1591, 0.157, 0.4638], ["N", 0.2024, 0.4645, 0.6634], ["Si", 0.6492, 0.8393, 0.9264], ["O", 0.0541, 0.2709, 0.6968], ["Al", 0.7469, 0.3928, 0.746], ["O", 0.0045, 0.7579, 0.5282], ["O", 0.6544, 0.1088, 0.8122], ["Si", 0.904, 0.3811, 0.5077], ["O", 0.9691, 0.023, 0.525], ["Si", 0.078, 0.2591, 0.8118], ["Si", 0.2411, 0.5582, 0.5629], ["Al", 0.3093, 0.1612, 0.6574], ["O", 0.9965, 0.2945, 0.9484], ["Si", 0.6022, 0.8098, 0.6671], ["N", 0.3951, 0.5912, 0.5782], ["Al", 0.2534, 0.2546, 0.5791], ["N", 0.5506, 0.8954, 0.7948], ["Si", 0.7126, 0.1028, 0.7248], ["Al", 0.8394, 0.9056, 0.7034], ["N", 0.9736, 0.7273, 0.9476], ["O", 0.2888, 0.823, 0.4658], ["O", 0.5011, 0.7622, 0.5187], ["O", 0.461, 0.2701, 0.8], ["N", 0.5617, 0.3978, 0.571], ["Al", 0.4311, 0.4003, 0.923], ["O", 0.235, 0.9399, 0.9542], ["N", 0.0715, 0.897, 0.6031], ["O", 0.8865, 0.7212, 0.5988], ["O", 0.7369, 0.0357, 0.6783], ["O", 0.6196, 0.8611, 0.6195], ["O", 0.8039, 0.3313, 0.4726], ["O", 0.635, 0.6268, 0.9947], ["Si", 0.3551, 0.188, 0.8981], ["Al", 0.7487, 0.8458, 0.5862], ["O", 0.3072, 0.8707, 0.5584], ["Si", 0.5456, 0.1842, 0.8338], ["Si", 0.0061, 0.5073, 0.7708], ["N", 0.3441, 0.3425, 0.4547], ["N", 0.3414, 0.0034, 0.762], ["Al", 0.7162, 0.9599, 0.8055], ["N", 0.636, 0.1167, 0.975], ["Al", 0.3304, 0.8446, 0.6743], ["N", 0.3094, 0.6858, 0.6528], ["O", 0.9739, 0.4133, 0.6335], ["N", 0.4124, 0.0944, 0.8553], ["N", 0.1529, 0.6157, 0.9781], ["O", 0.6429, 0.1476, 0.4467], ["N", 0.6092, 0.9614, 0.8942], ["Al", 0.5928, 0.6293, 0.5016], ["N", 0.4518, 0.2212, 0.9396], ["Si", 0.6973, 0.4829, 0.5733], ["O", 0.6866, 0.6041, 0.5462], ["N", 0.1144, 0.95, 0.7913], ["N", 0.3454, 0.2514, 0.7045], ["O", 0.1168, 0.1173, 0.9875], ["N", 0.0624, 0.4756, 0.9009], ["Al", 0.8839, 0.8947, 0.5057], ["N", 0.2204, 0.638, 0.5186], ["N", 0.8775, 0.8803, 0.4479], ["N", 0.487, 0.5043, 0.4952], ["O", 0.5643, 0.0841, 0.7344], ["Al", 0.9372, 0.2618, 0.7316], ["N", 0.2865, 0.4031, 0.5552], ["O", 0.2142, 0.1389, 0.9115], ["O", 0.2827, 0.5061, 0.8103], ["O", 0.0534, 0.2264, 0.8609], ["O", 0.9113, 0.4342, 0.7391], ["Si", 0.2691, 0.5912, 0.7679], ["N", 0.031, 0.6628, 0.669], ["Si", 0.5345, 0.3139, 0.6166], ["O", 0.9429, 0.6078, 0.8054], ["O", 0.7176, 0.4445, 0.7961], ["N", 0.976, 0.5137, 0.4887], ["Al", 0.3476, 0.1873, 0.756], ["O", 0.7315, 0.6936, 0.775], ["O", 0.5292, 0.8097, 0.9583], ["Al", 0.6307, 0.5215, 0.6685], ["Al", 0.3244, 0.3545, 0.8235], ["Al", 0.9148, 0.5818, 0.6322], ["Al", 0.3331, 0.7759, 0.5166], ["Si", 0.0303, 0.7564, 0.582], ["Al", 0.2619, 0.768, 0.8501], ["Al", 0.9777, 0.0476, 0.5828], ["O", 0.9983, 0.2774, 0.5211], ["Si", 0.0657, 0.7184, 0.7171], ["Si", 0.4252, 0.5987, 0.6305], ["N", 0.2663, 0.9941, 0.648], ["N", 0.5312, 0.603, 0.8114], ["Al", 0.2257, 0.972, 0.5865], ["O", 0.1812, 0.2482, 0.6309], ["N", 0.1674, 0.1163, 0.5625], ["N", 0.4253, 0.7718, 0.8617], ["N", 0.2955, 0.7503, 0.7849], ["O", 0.822, 0.4004, 0.5557], ["O", 0.783, 0.4872, 0.9578], ["Al", 0.1057, 0.9345, 0.6622], ["O", 0.9439, 0.7833, 0.7393], ["N", 0.4806, 0.4467, 0.6516], ["O", 0.0224, 0.9588, 0.9058], ["N", 0.6833, 0.7034, 0.8998], ["O", 0.6549, 0.513, 0.7242], ["Si", 0.173, 0.9903, 0.911], ["O", 0.4079, 0.2228, 0.6125], ["N", 0.055, 0.4112, 0.8078], ["N", 0.7548, 0.5012, 0.6263], ["N", 0.0974, 0.6629, 0.4453], ["Si", 0.7022, 0.5478, 0.9119], ["Al", 0.7644, 0.1042, 0.6284], ["Al", 0.5994, 0.119, 0.9179], ["N", 0.2285, 0.2178, 0.8], ["Al", 0.0467, 0.8751, 0.8479], ["O", 0.9839, 0.1779, 0.7791], ["O", 0.8316, 0.9775, 0.6014], ["N", 0.4859, 0.8648, 0.7007], ["Al", 0.0949, 0.635, 0.9228], ["N", 0.6756, 0.2482, 0.6257], ["N", 0.8854, 0.892, 0.8221], ["O", 0.6052, 0.2341, 0.877]]}, "definitions": "The barrier for holes is the channel's valence edge less the insulator's, and that for electrons is the insulator's conduction edge less the channel's. By our own rule, the glass's valence edge passes over one filled level for every 20 anions, which in oxides usually puts it 0.2 to 0.7 eV under the highest, and with nitrogen can put it further. Its conduction edge passes over up to as many empty levels that are spread over fewer than ten atoms.", "run_times": ["r²SCAN and HSE06 on the channel's crystal in our DFT code (8 atoms): 26 s on 16 vCPUs (Intel Xeon).", "melt, quench and vibrations of the glass with PET-MAD, 6 runs (130 atoms): 3,363 to 4,250 s each on 4 vCPUs (AMD EPYC).", "r²SCAN relaxation of the glass in our DFT code, 6 runs (130 atoms): 141 to 482 s each on 16 vCPUs (AMD EPYC, Intel Xeon).", "levels of the glass in our DFT code, once with HSE06 and twice with dielectric-dependent PBE0, 6 runs (130 atoms): 267 to 592 s each on 16 vCPUs (Intel Xeon).", "melt and quench of the insulator on the channel with PET-MAD, 10 runs (247 atoms): 721 to 1,587 s each on 16 vCPUs (AMD EPYC, Intel Xeon).", "r²SCAN relaxation of the stack in our DFT code, 10 runs (247 atoms): 88 to 281 s each on 16 vCPUs (AMD EPYC, Intel Xeon)."]}